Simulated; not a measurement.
{"formula": "SnMo(PO4)2", "space_group": "C2/m", "property": "Mössbauer parameters", "of": {"nucleus": "119Sn"}, "method": {"name": "r²SCAN", "program": "dft", "known_error": "In our tests its isomer shifts missed 27 measured ones by 0.12 mm/s on average, and its splittings were typically a quarter off, and too large for tin(II)."}, "notes": ["The parameters are for atoms at rest. Velocities are for the γ ray of 23.87 keV. They are calculated without the U, on the structure and in the magnetic order that r²SCAN+U gave. The splitting has the sign of eQVzz, for the excited level's tabulated quadrupole moment Q of −132 mb (Stone, IAEA, INDC(NDS)-0833, 2021).", "The hyperfine field rests on the calculated magnetic order, leaves out its orbital and dipolar parts, and isn't given as a value. At Sb in Pd₂MnSb it was 15% too large (Phys. Rev. C 13, OSTI 7362589).", "The isomer shift is against CaSnO₃ or SnO₂, from the density at the nucleus by a straight line that is fitted to the measured shifts of 27 sites. How well it ranks similar crystals hasn't been tested.", "Spin–orbit coupling is left out, which can move the gradients at and beside Sn. In our tests it moved some heavy elements' by next to nothing, and Bi's in Bi₂Se₃ by over half.", "The gradients are those of the magnetic state, whose order, uneven filling of the orbitals or slight distortion can give a site a gradient or an asymmetry that the structure's symmetry forbids.", "The remaining notes are on the crystal's structure and ground state.", "The gap in r²SCAN+U may be too narrow, but a U on Mo or W can also open a gap in a crystal that is really a metal.", "r²SCAN+U can choose the wrong magnetic order, or give one to a crystal that really has none."], "caution": "The crystal's structure or ground state is in some doubt; see the notes after the results.", "structure": {"cell": {"a": 8.051, "b": 5.332, "c": 7.435, "beta": 92.46}, "sites": [["Sn", "2a", 0, 0, 0], ["Mo", "2c", 0, 0, 0.5], ["P", "4i", 0.3646, 0, 0.7215], ["O", "4i", 0.2396, 0, 0.5574], ["O", "4i", 0.2905, 0, 0.9039], ["O", "8j", 0.0264, 0.2616, 0.2984]], "relaxed_in": "r²SCAN+U (U = 2.7 eV on Mo)", "starting_structure": "a calculated one from the Alexandria database"}, "values": {"sites": {"Sn": {"isomer_shift_mm_per_s": 4.61, "quadrupole_splitting_mm_per_s": 0.74, "Vzz_1e21_V_per_m2": -8.36, "asymmetry": 0.67, "Vzz_axis": "at 28° to its shortest bond (to O)", "contact_hyperfine_field_T": null}}}, "ground_state": {"method": "r²SCAN+U", "program": "dft", "energy_above_hull_meV_per_atom": 92, "magnetic_order": "antiferromagnetic"}, "notes_on_the_results": {"notes": ["At Sn the calculation gives a contact hyperfine field of zero.", "By Löwdin's projections, Sn's valence shell holds 1.95 s and 0.92 p electrons, of which the p orbital along the axis of Vzz holds 0.37 electrons, and the two across it 0.28 each on average. These counts move charge from anions to cations, so they compare only between sites with like neighbours, and to about 0.03 electron. In our tests an imbalance of under 0.2 electron followed the gradient poorly. In a few test crystals an s electron was worth about +3.6 mm/s of shift, and a p electron −0.4.", "The remaining notes are on the crystal's structure and ground state.", "The electrons with a U may settle in several states, and this is the lowest that a search found in this cell."]}, "run_times": {"this_property": ["r²SCAN single point, 3 runs (24 atoms, spin-polarised): from 32 s (45 k-points) to 72 s (128 k-points) on 16 vCPUs (AMD EPYC), summing to 2.9 min.", "r²SCAN single point with electric field gradients (24 atoms, 128 k-points, spin-polarised): 82 s on 16 vCPUs (AMD EPYC).", "Together these used 69 vCPU-minutes."]}}